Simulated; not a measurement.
{"formula": "Tl4PbI6", "space_group": "Pbam", "property": "refractive index and optical absorption", "method": {"name": "r²SCAN+rVV10 by independent particles, moved to HSE06's gap, without excitons, local fields, phonons or spin–orbit coupling", "program": "dft", "known_error": "In our tests on 54 crystals with direct gaps over 1.2 eV, it missed the refractive index measured below the gap by 3% on average, while Abbe numbers were about a quarter too high, and absorption near the edge was often only half the measured."}, "notes": ["If p, d or f levels of Tl, Pb and I form a band edge, spin–orbit coupling mixes them, which can brighten a weak or forbidden transition, though not one that parity forbids, and can shrink the spread between polarisations.", "The onsets share the error of HSE06's gap. In our tests on ten halides of Tl or Pb, HSE06 without spin–orbit coupling missed the measured gap by 0.3 eV on average, either way.", "In our tests on five halides of Tl or Pb, HSE06's gap with the coupling was 0.4 to 1.0 eV narrower than the measured one.", "The remaining notes are on the crystal's structure and ground state.", "Without spin–orbit coupling, the gap in r²SCAN+rVV10 of a halide of Tl or Pb is typically about 10% too narrow.", "With spin–orbit coupling a gap in r²SCAN+rVV10 is usually too narrow, so it needn't be nearer the real one than the gap without."], "caution": "Some of these results are doubtful; see the notes after them.", "values": {"refractive_index_at_long_wavelengths": 2.53, "electronic_permittivity": 6.39, "refractive_index_at_589_nm": 2.75, "refractive_index_at_589_nm_by_polarisation": {"along a": 2.75, "along b": 2.77, "along c": 2.74}, "birefringence_at_long_wavelengths": 0.023, "birefringence_at_589_nm": 0.033, "abbe_number": 8.4, "onset_of_direct_absorption_at_1_per_μm_eV": 3.03, "onset_above_band_gap_eV": 0.22, "onset_of_direct_absorption_at_10_per_μm_eV": 3.4, "direct_absorption_at_589_nm_per_μm": 0, "efficiency_of_an_ideal_solar_cell_0.5_μm_thick_by_direct_absorption_percent": 4.1}, "structure": {"cell": {"a": 9.849, "b": 18.967, "c": 4.578}, "sites": [["Tl", "4g", 0.1032, 0.4199, 0], ["Tl", "4g", 0.2021, 0.7046, 0], ["Pb", "2b", 0, 0, 0.5], ["I", "4g", 0.061, 0.8836, 0], ["I", "4h", 0.0959, 0.2855, 0.5], ["I", "4h", 0.1939, 0.5547, 0.5]], "relaxed_in": "r²SCAN+rVV10", "starting_structure": "a measured one from the Crystallography Open Database"}, "measured": ["The measured optical gap is 2.35 eV, at room temperature, from the optical absorption edge, on a crystal, taken here to be of the form with space group Pbam (Vu et al., Optical Materials, 2021).", "A measured optical gap includes the effect of vibrations, which usually narrow it, by as much as 1 eV in the widest gaps. The exciton's binding lowers it too, and only some calculations include that. It can lie above a calculated one where the gap is indirect or forbidden, or where it is read from a Tauc plot, which depends on the kind of transition that is assumed."], "ground_state": {"method": "r²SCAN+rVV10", "program": "dft", "energy_above_hull_meV_per_atom": 0, "magnetic_order": "none"}, "notes_on_the_results": {"notes": ["Every transition is moved up by 0.28 eV, which makes the least direct gap 2.84 eV, as in HSE06. The band gap in HSE06 is 2.81 eV, and without phonons nothing is absorbed between the two.", "The transition across r²SCAN+rVV10's least direct gap, at Γ, is forbidden or nearly so: its Kane energy 2|p|²/m is under 0.01 eV. The first transition at that point whose mean Kane energy is 1 eV or more lies 0.22 eV higher.", "Some polarisation reaches 1 per μm at 3.01 eV, and at 3.17 eV all of them do, a spread of 0.16 eV. By axis, it is first reached at 3.01 eV along a, 3.03 eV along b and 3.17 eV along c.", "Up to 10 eV, the mean ε₂, smoothed by 0.1 eV, has peaks of 14 at 4.5 eV and 3.2 at 8.7 eV.", "Sunlight (AM1.5G) offers 3.0 mA/cm² above the band gap of 2.81 eV, of which a film 500 nm thick on a mirror, with no reflection at its front, absorbs 1.8. With only the radiative loss of a perfect absorber with that gap, a film's efficiency would be 4.1%.", "Spin–orbit coupling, which is left out, narrows the least direct gap by 0.59 eV, and may move the onsets by as much. The Abbe number would be lower, with the edge so near to blue light. A solar cell's efficiency could be far from this one.", "The remaining notes are on the crystal's structure and ground state.", "The ground state's band edges weren't searched for again with spin–orbit coupling, so its gap with that may be too wide."]}, "run_times": {"this_property": ["HSE06 single point with band energies (22 atoms, 10 k-points, bands at 6 k-points): 35 s on 32 vCPUs (AMD EPYC).", "r²SCAN+rVV10 single point with independent-particle optics (22 atoms, 20 k-points, 10-point k-mesh for the optics, 311 bands, k·p interpolation between the k-points): 3.2 min on 4 vCPUs (AMD EPYC).", "r²SCAN+rVV10 single point with independent-particle optics (22 atoms, 20 k-points, 1 k-point for the optics, 56 empty bands): 1.7 min on 4 vCPUs (AMD EPYC).", "Together these used 39 vCPU-minutes."]}}